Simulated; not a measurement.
{"formula": "SrLa4Cr5O15", "space_group": "C2/m", "property": "Bader charges", "method": {"name": "r²SCAN+U (U = 1 eV on Cr), with Bader's analysis of the density", "program": "our DFT code", "known_error": "In our tests on over 100 crystals, our DFT code's and VASP's mean charges of an element differed by 0.01 e in the median, and by about 0.3 e at most, in perchlorates, where our DFT code's match a calculation with all the electrons."}, "notes": ["A Bader charge is not an oxidation state: in a salt it's usually smaller, and in an alloy it also counts how the atoms share the space.", "Our own script averages the atoms' charges, and gives any maximum of the density on a bond between two like atoms of a non-metal or metalloid to those atoms.", "Electrons between the atoms, as in an electride, count as an atom's unless the density has a maximum there.", "The remaining notes are on the crystal's structure and ground state.", "r²SCAN+U can choose the wrong magnetic order, or give one to a crystal that really has none."], "caution": "The crystal's structure or ground state is in some doubt; see the notes after the results.", "values": {"mean_charges_e": {"Sr": 1.63, "La": 2.16, "Cr": 1.91, "O": -1.32}, "mean_basin_volumes_Å3": {"Sr": 15.5, "La": 17.3, "Cr": 6.9, "O": 11.3}}, "structure": {"cell": {"a": 16.357, "b": 5.476, "c": 6.694, "beta": 105.58}, "sites": [["Sr", "2a", 0, 0, 0], ["La", "4i", 0.1995, 0, 0.7998], ["La", "4i", 0.4015, 0, 0.6015], ["Cr", "2c", 0, 0, 0.5], ["Cr", "4i", 0.2002, 0, 0.2994], ["Cr", "4i", 0.4002, 0, 0.1004], ["O", "2b", 0, 0.5, 0], ["O", "4f", 0.25, 0.25, 0.5], ["O", "4i", 0.1012, 0, 0.4033], ["O", "4i", 0.3018, 0, 0.2073], ["O", "8j", 0.0506, 0.2541, 0.6946], ["O", "8j", 0.1544, 0.2535, 0.0993]], "relaxed_in": "r²SCAN+U (U = 1 eV on Cr)", "starting_structure": "a calculated one from the Materials Project"}, "ground_state": {"method": "r²SCAN+U", "program": "our DFT code", "energy_above_hull_meV_per_atom": 27, "magnetic_order": "antiferromagnetic"}, "notes_on_the_results": {"notes": ["The remaining notes are on the crystal's structure and ground state.", "The crystal's relaxation began in space group Cm with 25 atoms in the primitive cell, and ended within 0.03 Å of the higher symmetry of space group C2/m.", "The ground state's Fermi level lies less than 0.1 eV below a gap of about 2.6 eV, with 2 holes between them for every 50 atoms. A functional without exact exchange, or a high symmetry, can spread out a carrier that the real crystal traps.", "The crystal comes out as a metal with its U, which suits insulators: a U favours moments, and an order of charges or orbitals that would open a gap can be missed."]}, "run_times": {"this_property": ["Our DFT code, r²SCAN+U single point with Bader charges (50 atoms, 180 k-points, spin-polarised): 5.7 min on 16 vCPUs (AMD EPYC)."]}}